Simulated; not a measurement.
{"reaction": "In(NMe2)3 + NH3 → In(NH2)(NMe2)2 + HNMe2", "what": "Exchange of NMe2 in tris(dimethylamido)indium with NH3, in the gas", "ligands": {"NMe2": "dimethylamido", "NH2": "amido"}, "about": "Each species is calculated as one uncharged molecule in vacuum, in its lowest form found, whatever its form in a real solid, liquid or vapour. Molecules are chosen to fill series, and some have never been made.", "series": ["Exchange of NMe2 in M(NMe2)3 with NH3, in the gas", "Exchange of X in InX3 with NH3, in the gas", "Exchange of NMe2 in In(NMe2)3 with a co-reactant, in the gas"], "method": {"program": "The DFT code, in Gaussian basis sets, with all electrons and scalar relativity (X2C).", "structures": "Shapes, conformers and spins were searched with the learned potential OrbMol-v2. The lowest few of each spin were then relaxed in PBE0-D3(BJ), which also gave the harmonic vibrations. That used x2c-TZVPPall on C and H, and the energies' basis on other atoms.", "energies": "Single points on those structures, each with a search for lower electronic states, in x2c-TZVPPall (quadruple zeta from K on) with added diffuse functions, and with no counterpoise correction. Open shells are unrestricted, and so is a singlet where that lowers it. Each species has the spin that is lowest in ωB97M-V, which is the main method. ωB97M(2) is a double hybrid.", "CCSD(T)": "On restricted Hartree–Fock orbitals, in x2c-TZVPPall, plus MP2's change on going to x2c-QZVPPall with added diffuse functions. Hf to Hg instead have cc-pwCVTZ-PP and cc-pwCVQZ-PP, with core potentials. The valence is correlated, with any shells just under it, and the rest is frozen. It isn't extrapolated to a complete basis.", "thermal_terms": "An ideal gas at 1 bar, of rigid rotors with PBE0-D3(BJ)'s unscaled harmonic vibrations. The entropy of modes under about 100 cm⁻¹ is damped by Grimme's formula. Only one conformer counts, so entropies and free energies of floppy molecules are rough. All the methods share these terms, and the spin–orbit shift.", "charges_and_bond_orders": "Intrinsic charges and spin populations come from the DFT code's own form of intrinsic atomic orbitals, and bond orders are Wiberg–Mayer indices in similar orbitals.", "spin_orbit_coupling": "Its shift is that of self-consistent two-component PBE0, in a triple-zeta basis with spin–orbit core potentials on heavy atoms. A light degenerate radical has its first-order lowering instead, and a free F, Cl or Br atom has its hydride's shift plus that lowering (an atom's from the DFT code's built-in PBE atom)."}, "check_against_measurements": "This reaction counts as unchecked, as the check had too few cases like it. On 30 measured exchange enthalpies (nearly all the mean, per ligand, of replacing all of a centre's halides, methyls or hydrides with HF or water), ωB97M-V is off by a mean of 5 kJ/mol (11%), and passes the marks that were set beforehand.", "check_of_the_search": "Of 139 random reactions that were searched again, with 2.5 times the effort and other random starts, 0 of 263 species and 2 of 32 saddles came out over 4 kJ/mol lower. The largest fall in a barrier was 41 kJ/mol (13%). The reaction enthalpies moved by a mean of 0.1 kJ/mol (0.04%). That leaves out 1 whose repeat hadn't ended.", "products_less_reactants": {"enthalpy_at_298_K_kJ_per_mol": {"ωB97M-V": -6.3, "PBE0-D3(BJ)": -5.6, "r²SCAN-D4": -4.3, "ωB97M(2)": -5.0, "CCSD(T)": -3.6}, "agreement": "The 5 values leave its sign open, as at least one is within 4 kJ/mol of zero. They span 3 kJ/mol, or 42% of ωB97M-V's.", "its_parts_kJ_per_mol": {"ωB97M-V electronic energy": -7.6, "spin–orbit shift": 0.0, "PBE0-D3(BJ) zero-point energy": 3.9, "heating to 298 K": -2.6}, "PBE0-D3(BJ)_entropy_at_298_K_J_per_mol_K": 52, "ωB97M-V_Gibbs_energy_at_1_bar_kJ_per_mol": {"298 K": -22, "500 K": -33, "700 K": -45}, "D3(BJ)_dispersion's_part_of_PBE0's_value_kJ_per_mol": 7.5}, "barrier": {"path": "One step, in the reactant's spin, in which one molecule of the co-reactant binds to the centre, and passes a hydrogen to the leaving ligand's donor atom. No other mechanism was searched, and one may be faster. Any complex of the two reactants isn't calculated here. Where a Lewis acid meets a base such as NH3 or H2O, the barrier from their complex can be higher by 100 kJ/mol or more.", "search": "It's the lowest found in 32 tries with the learned potential OrbMol-v2, refined in PBE0-D3(BJ). Only the potential's own saddle, which lies close by, was followed downhill to both sides.", "check_against_measurements": "This kind of step is unchecked, as the check had no such case. A check on 9 measured activation energies (of β-hydride elimination from alkyls of B, Al and Ga, and of the decay of SiH4, Si2H6 and GeH4) missed its marks, as only 5 gave a saddle in PBE0. With ωB97M-V added for such saddles, 9 of the same cases give one, and ωB97M-V is off by a mean of 10 kJ/mol (6.3%), and most on Si2H6, whose saddle lies under its products. Its changes between like molecules are 83% off, and too few are clear for a verdict.", "notes": ["The saddle lies below the separate reactants, which first bind to each other.", "In enthalpy the saddle lies below the separate products, so parting those takes more than this barrier."], "from_the_separate_reactants_to_the_saddle_without_tunnelling": {"enthalpy_at_298_K_kJ_per_mol": {"ωB97M-V": -20.1, "PBE0-D3(BJ)": -29.4, "r²SCAN-D4": -32.9, "ωB97M(2)": -19.1, "CCSD(T)": -19.8}, "agreement": "The 5 values agree on its sign. They span 14 kJ/mol, or 68% of ωB97M-V's.", "its_parts_kJ_per_mol": {"ωB97M-V electronic energy": -12.7, "spin–orbit shift": 0.1, "PBE0-D3(BJ) zero-point energy": -2.2, "heating to 298 K": -5.3}, "PBE0-D3(BJ)_entropy_at_298_K_J_per_mol_K": -149, "ωB97M-V_Gibbs_energy_at_1_bar_kJ_per_mol": {"298 K": 24, "500 K": 54, "700 K": 83}, "D3(BJ)_dispersion's_part_of_PBE0's_value_kJ_per_mol": -12.6}, "saddle_in_PBE0-D3(BJ)": {"imaginary_wavenumber_cm⁻¹": 1257, "breaking": [{"bond": "N–H", "length_Å": 1.266, "order": 0.48}, {"bond": "In–N", "length_Å": 2.208, "order": 0.52}], "forming": [{"bond": "N–H", "length_Å": 1.348, "order": 0.39}, {"bond": "In–N", "length_Å": 2.24, "order": 0.47}], "moving_hydrogen's_intrinsic_charge_e": 0.3, "centre's_intrinsic_charge_e": 1.08, "atoms_Å": "In 0.000 0.000 0.000; C -2.512 -1.284 -1.130; N -1.557 -1.319 -0.056; C -2.101 -1.901 1.137; H -2.854 -2.298 -1.387; H -3.417 -0.698 -0.891; H -2.070 -0.854 -2.032; H -1.351 -1.958 1.931; H -2.450 -2.929 0.953; H -2.965 -1.345 1.543; C 1.815 -2.468 0.659; N 1.862 -1.022 0.606; C 3.155 -0.546 0.168; H 1.976 -2.924 -0.326; H 2.585 -2.863 1.335; H 0.840 -2.806 1.015; H 3.374 -0.814 -0.874; H 3.959 -0.967 0.788; H 3.209 0.542 0.250; C -1.064 2.239 -1.695; N 0.102 1.429 -1.457; C 1.315 2.145 -1.747; H -1.099 3.155 -1.079; H -1.101 2.566 -2.746; H -1.981 1.678 -1.500; H 1.310 2.502 -2.788; H 1.469 3.035 -1.112; H 2.189 1.501 -1.635; N 0.528 0.439 2.132; H 1.403 -0.361 1.688; H -0.074 0.100 2.871; H 0.852 1.361 2.393"}}, "rates": {"method": "Transition-state theory for this one path, with no tunnelling or recrossing, for a free precursor molecule in 100 Pa of the co-reactant. It's capped where the step or its reverse would outrun the collisions of hard spheres 5 Å across. Where the two bind by over about 90 kJ/mol, most of the precursor can be held as their complex, and reacts more slowly than this. It's the forward rate alone, in the high-pressure limit, so a small molecule at a reactor's pressure can be far slower, and a surface far faster. The rates aren't checked against measurements, and an error of 10 kJ/mol changes one 8-fold at 300 °C. The methods share their entropies, whose error can be tenfold too, and isn't in the spread.", "200 °C": {"log10_of_the_rate_per_s": {"ωB97M-V": 4.5, "PBE0-D3(BJ)": 5.5, "r²SCAN-D4": 5.9, "ωB97M(2)": 4.3, "CCSD(T)": 4.4}, "spread_across_methods_in_powers_of_ten": 1.5, "in_ωB97M-V": {"set_by": "the saddle", "ΔH_kJ_per_mol": -19, "log10_of_the_prefactor_of_exp(−ΔH/RT)_per_s": 2.3}}, "300 °C": {"log10_of_the_rate_per_s": {"ωB97M-V": 4.2, "PBE0-D3(BJ)": 5.0, "r²SCAN-D4": 5.3, "ωB97M(2)": 4.1, "CCSD(T)": 4.2}, "spread_across_methods_in_powers_of_ten": 1.3, "in_ωB97M-V": {"set_by": "the saddle", "ΔH_kJ_per_mol": -19, "log10_of_the_prefactor_of_exp(−ΔH/RT)_per_s": 2.5}}, "400 °C": {"log10_of_the_rate_per_s": {"ωB97M-V": 4.0, "PBE0-D3(BJ)": 4.7, "r²SCAN-D4": 5.0, "ωB97M(2)": 3.9, "CCSD(T)": 4.0}, "spread_across_methods_in_powers_of_ten": 1.1, "in_ωB97M-V": {"set_by": "the saddle", "ΔH_kJ_per_mol": -18, "log10_of_the_prefactor_of_exp(−ΔH/RT)_per_s": 2.6}}}, "species": [{"species": "In(NMe2)3", "name": "tris(dimethylamido)indium", "formula": "C6H18InN3", "spin": "singlet", "starts_relaxed": {"by the learned potential": 32, "by DFT, until clearly higher": 1}, "in_PBE0-D3(BJ)": {"bonds_to_the_centre": [{"ligand": "NMe2", "count": 3, "distances_Å": {"In–N": 2.021}, "bond_order": 0.87, "relaxed_force_constant_N_per_m": 252, "ligand's_intrinsic_charge_e": -0.35}], "angles_degrees": {"N–In–N": [120]}, "centre's_charge_e": {"intrinsic": 1.05, "Bader": 1.61}, "dipole_moment_D": 0.61, "highest_filled_level_eV": -5.65, "orbital_gap_eV": 4.82, "zero_point_energy_kJ_per_mol": 639.2, "entropy_at_298_K_J_per_mol_K": 523, "strongest_harmonic_infrared_bands_[cm⁻¹,km/mol]": [[1002, 359], [1242, 209], [2948, 750], [2982, 362], [3100, 131]], "atoms_Å": "In 0.000 0.000 0.000; C -2.950 -0.633 -0.400; N -1.736 -0.996 0.280; C -1.970 -1.857 1.408; H -3.485 -1.529 -0.749; H -3.651 -0.075 0.242; H -2.742 -0.019 -1.278; H -1.037 -2.119 1.909; H -2.451 -2.797 1.095; H -2.631 -1.398 2.161; C 1.824 -2.229 0.982; N 1.746 -0.865 0.533; C 2.930 -0.112 0.848; H 2.691 -2.739 0.536; H 1.933 -2.315 2.076; H 0.935 -2.792 0.691; H 3.818 -0.553 0.369; H 3.135 -0.078 1.930; H 2.849 0.919 0.499; C -1.065 2.628 -1.130; N 0.019 1.682 -1.119; C 1.229 2.224 -1.675; H -0.836 3.541 -0.557; H -1.301 2.947 -2.156; H -1.973 2.196 -0.705; H 1.068 2.561 -2.710; H 1.608 3.093 -1.113; H 2.022 1.474 -1.701"}}, {"species": "NH3", "name": "ammonia", "formula": "H3N", "smiles": "N", "spin": "singlet"}, {"species": "In(NH2)(NMe2)2", "name": "amidobis(dimethylamido)indium", "formula": "C4H14InN3", "spin": "singlet", "starts_relaxed": {"by the learned potential": 32, "by DFT, until clearly higher": 1}, "in_PBE0-D3(BJ)": {"bonds_to_the_centre": [{"ligand": "NH2", "count": 1, "distances_Å": {"In–N": 2.032}, "bond_order": 0.91, "relaxed_force_constant_N_per_m": 236, "ligand's_intrinsic_charge_e": -0.38}, {"ligand": "NMe2", "count": 2, "distances_Å": {"In–N": 2.014}, "bond_order": 0.88, "relaxed_force_constant_N_per_m": 293, "ligand's_intrinsic_charge_e": -0.35}], "angles_degrees": {"N–In–N": [117, 119, 123]}, "centre's_charge_e": {"intrinsic": 1.08, "Bader": 1.61}, "dipole_moment_D": 1.04, "highest_filled_level_eV": -5.63, "orbital_gap_eV": 4.74, "zero_point_energy_kJ_per_mol": 490.7, "entropy_at_298_K_J_per_mol_K": 496, "strongest_harmonic_infrared_bands_[cm⁻¹,km/mol]": [[450, 126], [1006, 193], [1245, 146], [2954, 581], [2979, 245]], "atoms_Å": "In 0.000 0.000 0.000; N -0.535 1.458 -1.310; H 0.140 1.669 -2.032; H -1.433 1.337 -1.756; C -2.794 -0.266 1.133; N -1.453 -0.785 1.152; C -1.309 -1.914 2.028; H -2.876 0.598 0.470; H -3.523 -1.018 0.793; H -3.117 0.062 2.134; H -2.008 -2.724 1.764; H -1.511 -1.650 3.078; H -0.303 -2.331 1.981; C 2.950 -0.045 -0.702; N 1.951 -0.427 0.258; C 2.488 -1.223 1.327; H 2.521 0.559 -1.504; H 3.751 0.550 -0.236; H 3.432 -0.917 -1.171; H 1.729 -1.449 2.077; H 2.903 -2.180 0.972; H 3.304 -0.695 1.844"}}, {"species": "HNMe2", "name": "dimethylamine", "formula": "C2H7N", "smiles": "CNC", "spin": "singlet"}], "run_times": ["search over shapes, conformers and spins, with the learned potential OrbMol-v2, 4 runs (4 to 28 atoms): 11 to 223 s each on 4 vCPUs (AMD EPYC).", "PBE0-D3(BJ) relaxations and vibrations, in the DFT code (28 atoms): 216 s on 16 vCPUs (AMD EPYC).", "single points in four functionals, with PBE0's charges and bond orders, in the DFT code, 2 runs (28 to 32 atoms): 156 to 313 s each on 16 vCPUs (AMD EPYC, Intel Xeon).", "PBE0-D3(BJ) relaxations and vibrations, in the DFT code, 2 runs (4 to 10 atoms): 7 to 17 s each on 4 vCPUs (AMD EPYC).", "single points in four functionals, with PBE0's charges and bond orders, in the DFT code, 2 runs (4 to 10 atoms): 15 to 28 s each on 4 vCPUs (AMD EPYC).", "PBE0-D3(BJ) relaxations and vibrations, in the DFT code (22 atoms): 221 s on 8 vCPUs (AMD EPYC).", "single points in four functionals, with PBE0's charges and bond orders, in the DFT code (22 atoms): 165 s on 8 vCPUs (AMD EPYC).", "PBE0 single points without and with spin–orbit coupling, in the DFT code, 3 runs (22 to 32 atoms): 16 to 49 s each on 8 vCPUs (AMD EPYC).", "CCSD(T) in a triple-zeta basis, and MP2 in a quadruple-zeta one, in the DFT code (28 atoms): 35 s on one H200.", "PBE0 single points without and with spin–orbit coupling, in the DFT code, 2 runs (4 to 10 atoms): 3 to 4 s each on 4 vCPUs (AMD EPYC).", "CCSD(T) in a triple-zeta basis, and MP2 in a quadruple-zeta one, in the DFT code (4 atoms): 3 s on 4 vCPUs (AMD EPYC).", "CCSD(T) in a triple-zeta basis, and MP2 in a quadruple-zeta one, in the DFT code (22 atoms): 384 s on 32 vCPUs (AMD EPYC).", "CCSD(T) in a triple-zeta basis, and MP2 in a quadruple-zeta one, in the DFT code (10 atoms): 11 s on 8 vCPUs (AMD EPYC).", "search for the saddle point, with the learned potential OrbMol-v2 (32 atoms): 1,034 s on 4 vCPUs (AMD EPYC).", "PBE0-D3(BJ) saddle search and vibrations, in the DFT code (32 atoms): 237 s on 16 vCPUs (AMD EPYC).", "CCSD(T) in a triple-zeta basis, and MP2 in a quadruple-zeta one, in the DFT code (32 atoms): 64 s on one H100."]}